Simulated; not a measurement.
{"formula": "Li3Ti3VO8", "space_group": "C2/m", "property": "band gap", "method": {"name": "HSE06, without phonons or spin–orbit coupling", "program": "dft", "known_error": "In our tests on seven magnetic oxides of Ti or V, HSE06's gap was 0.9 to 2.2 eV wider than the measured one."}, "notes": ["Whether the gap is direct is judged in the zone of the magnetic cell, which is twice as large as the crystal's primitive cell and folds its bands.", "HSE06 can hold up moments and open a false gap in a compound that is really a metal, as many with one d electron or a mixed valence are.", "The remaining notes are on the crystal's structure and ground state.", "r²SCAN+U can choose the wrong magnetic order, or give one to a crystal that really has none."], "caution": "The crystal's structure or ground state is in some doubt; see the notes after the results.", "values": {"band_gap_eV": 1.23, "gap_type": "indirect", "least_direct_gap_eV": 1.3, "sizes_of_the_largest_moments_within_atomic_spheres_μB": {"V": 2.04, "Ti": 0.55}}, "structure": {"cell": {"a": 10.265, "b": 5.924, "c": 5.983, "beta": 125.33}, "sites": [["Li", "2a", 0, 0, 0], ["Li", "4e", 0.25, 0.25, 0], ["Ti", "2c", 0, 0, 0.5], ["Ti", "4f", 0.25, 0.25, 0.5], ["V", "2d", 0, 0.5, 0.5], ["O", "4i", 0.2343, 0, 0.7219], ["O", "4i", 0.25, 0, 0.2662], ["O", "8j", 0.0128, 0.234, 0.2825]], "relaxed_in": "r²SCAN+U (U = 1.4 eV on Ti and 1 eV on V)", "starting_structure": "a calculated one from the Materials Project"}, "ground_state": {"method": "r²SCAN+U", "program": "dft", "energy_above_hull_meV_per_atom": 48, "band_gap_eV": 0.62, "magnetic_order": "antiferromagnetic"}, "notes_on_the_results": {"notes": ["The remaining notes are on the crystal's structure and ground state.", "The lowest calculated mixture of competing phases rests on the fitted energy of V, with which that metal's compounds are usually off by 0.1 eV for each of its atoms, and seldom by over 0.3. Alloys and other metal-rich compounds of V are left out in r²SCAN+U, and one of them might lower the mixture.", "In its magnetic order, a distortion strains the crystal by up to 0.2% and shifts atoms by up to 0.07 Å, which is averaged out in the structure that is given."]}, "run_times": {"this_property": ["HSE06 single point with band energies (30 atoms, 24 k-points, bands at 6 k-points, spin-polarised): 2.2 min on 16 vCPUs (Intel Xeon)."]}}